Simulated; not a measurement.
{"formula": "BaPa2F11", "space_group": "Ibam", "property": "magnetic ground state among collinear orders", "method": {"name": "r²SCAN", "program": "dft", "known_error": "On compounds of Ce, Yb and the actinides in our tests, it told rightly whether a magnet has a net moment or is an antiferromagnet in 29 of 41, and gave moments to 30 of 43 that have no magnetic order. Its competing phases and elements may have used any of our builds. Put on one zero, their energies agreed within 0.13 meV per atom in nine of ten, but about one magnetic run in fifty ended in another state."}, "notes": ["The moments are spins alone, and a site's is that within a sphere whose radius is about 0.4 of its atom's shortest bond.", "The values with spin–orbit coupling rest on a further run, with no atom moved and the spins started along c. All the others leave it out.", "The polarisation is averaged over about 0.1 eV.", "Few compounds of Pa have been made, so a missing competing phase is likelier than usual.", "A partly filled 5f shell has several states in r²SCAN, and a calculation can end in one that is up to 0.1 eV per atom above the lowest, with another gap and another ranking of the magnetic orders.", "The moments on protactinium are the spins alone, without the orbital moment, which opposes the spin and is usually as large or larger. The real moments on protactinium, and their order, may be quite different, or they may vanish.", "r²SCAN can give a metal moments that are too large, or that the real one lacks, and can choose the wrong order."], "caution": "Some of these results are doubtful; see the notes after them.", "values": {"magnetic_order": "ferromagnetic", "kind_of_order_is_decided_in_this_method": false, "net_moment_μB_per_formula_unit": 1.0, "magnetisation_T": 0.041, "site_moments_μB": {"Pa": 0.4}, "spin_polarisation_at_fermi_level_percent": 100, "whole_band_gap_of_the_insulating_spin_eV": 5.94, "with_spin_orbit": {"sizes_of_spin_moments_μB": {"Pa": 0.34}, "net_spin_moment_μB_per_formula_unit": 0.85}, "without_it_on_the_same_k_points": {"sizes_of_spin_moments_μB": {"Pa": 0.4}, "net_spin_moment_μB_per_formula_unit": 1.0}, "list_of_orders": [{"order": "parallel spins", "energy_meV_per_magnetic_atom": 0}, {"order": "spins opposed in none of the Pa–Pa pairs at 4.53 Å, none at 4.60 Å and all at 6.56 Å", "energy_meV_per_magnetic_atom": 0.0}, {"order": "spins opposed in all of the Pa–Pa pairs at 4.53 Å, none at 4.60 Å and none at 6.56 Å", "energy_meV_per_magnetic_atom": 1.2}, {"order": "spins opposed in all of the Pa–Pa pairs at 4.53 Å, none at 4.60 Å and all at 6.56 Å", "energy_meV_per_magnetic_atom": 1.2}, {"order": "spins opposed in all of the Pa–Pa pairs at 4.53 Å, all at 4.60 Å and all at 6.56 Å", "energy_meV_per_magnetic_atom": 19.7}]}, "structure": {"cell": {"a": 8.557, "b": 10.814, "c": 12.221}, "sites": [["Ba", "4a", 0, 0, 0.25], ["Pa", "8j", 0.1422, 0.3194, 0], ["F", "4d", 0.5, 0, 0], ["F", "8j", 0.1331, 0.7159, 0], ["F", "16k", 0.0942, 0.1918, 0.1297], ["F", "16k", 0.2395, 0.0766, 0.3761]], "relaxed_in": "r²SCAN", "starting_structure": "a calculated one from the Alexandria database"}, "ground_state": {"method": "r²SCAN", "program": "dft", "energy_above_hull_meV_per_atom": 24}, "notes_on_the_results": {"notes": ["By their coarse meshes of k-points, the list's energies can be several meV off.", "The magnetic order is undecided, since the lowest states are too close to rank with confidence. One of them has opposed spins and no net moment, and the values are for another. The pairs that F bridges at over 140° are Pa–F–Pa at 4.53 Å (159°) and 4.60 Å (180°).", "This is the lowest state found from 11 collinear starts. The list's distances and energies, per Pa, are from rougher runs with fewer k-points, on the structure relaxed from parallel spins. With the full k-points, and relaxed only where that promised a gain, the best other state lies within 0.1 meV per Pa of it. The list leaves out further states, from +9.5 up.", "The ground state's Fermi level lies less than 0.1 eV above a gap of about 4.9 eV, with 2 electrons between them for every 28 atoms, and less than 0.1 eV below a gap of about 0.7 eV, with 2 holes between them for every 28 atoms. It is a half-metal, with its gap in the minority spin. r²SCAN puts the filled 5f levels of protactinium too high and the empty ones too low, which can close a gap, and then makes its magnetic order and spin polarisation unreliable. Such salts are usually insulators, so the real crystal may well have a gap."]}}